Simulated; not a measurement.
{"formula": "BiTeI", "space_group": "P3m1", "property": "the electronic permittivity and Born charges in a chosen functional, on the same structure", "method": {"name": "the electrons' response, starting from the crystal as relaxed in r²SCAN+rVV10", "program": "our DFT code", "settings": {"functional": "r2scan"}, "run_in": "r²SCAN", "as_run": ["Our DFT code calculated the response to a field by perturbation theory in r²SCAN, on the structure from r²SCAN+rVV10."], "by_quantity": ["birefringence: r²SCAN, on the structure from r²SCAN+rVV10, of the electrons alone, at long wavelengths; in size", "electronic permittivity: r²SCAN, on the structure from r²SCAN+rVV10", "refractive index: r²SCAN, on the structure from r²SCAN+rVV10, of the electrons alone, at long wavelengths"], "in_general": "Perturbation theory in the chosen functional, with no U, gives the electrons' response to a uniform field, with local fields and exchange and correlation. The structure and magnetic order stay the ground state's, so a difference between functionals is the electrons' alone. Against about 20 crystals' measurements, the mean permittivity in PBEsol was typically 10% high, in r²SCAN 4% high and in HSE06 2% off, more at narrow gaps. Our DFT code, or in a repeat VASP, gives the permittivity and the Born charges, and our own scripts impose the crystal's symmetry and the charges' sum rule, and take square roots for the indices.", "caveats": ["It is sometimes given in P3, a subgroup of this structure's P3m1."]}, "notes": ["Our DFT code calculated the response to a field by perturbation theory in r²SCAN, on the structure from r²SCAN+rVV10."], "values": {"electronic_permittivity_in_r²SCAN": 10.47, "refractive_index_in_r²SCAN": 3.236, "birefringence_in_r²SCAN": 0.767}, "structure": {"cell": {"a": 4.357, "c": 7.012}, "sites": [["Bi", "1a", 0, 0, 0], ["Te", "1b", "1/3", "2/3", 0.2426], ["I", "1c", "2/3", "1/3", 0.7005]], "relaxed_in": "r²SCAN+rVV10", "starting_structure": "a calculated one from the Materials Project"}, "notes_on_the_results": {"notes": ["Electronic permittivity ε∞, with the ions held: 12.05 in the plane of a and b and 7.31 along c, with a mean of 10.47. Well below the gap and above the vibrations, the mean gives a refractive index of 3.236, and the birefringence is 0.767, with the lower index for a field along c.", "Born charges in e, as means over directions: Bi +4.26 (principal values +1.77, +5.50 and +5.50), Te −1.89 (principal values −2.79, −2.79 and −0.09), I −2.37 (principal values −2.72, −2.72 and −1.68)."]}, "run_times": {"this_calculation": ["Our DFT code, r²SCAN single point (3 atoms, 144 k-points): 7 s on 4 vCPUs (Intel Xeon).", "Our DFT code, r²SCAN DFPT permittivity and Born charges with their ground state (3 atoms, 144 k-points, 144-point k-mesh for the field's response in a reduced basis): 2.9 min on 4 vCPUs (Intel Xeon).", "Together these used 12 vCPU-minutes."]}}